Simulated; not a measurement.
{"formula": "HoPO4", "space_group": "I4_1/amd", "property": "the phonon spectrum, its stability, and the vibrational entropy and zero-point energy", "method": {"name": "harmonic phonons, starting from the crystal as relaxed in r²SCAN", "program": "dft", "settings": {"functional": "PBEsol"}, "run_in": "PBEsol", "as_run": ["The crystal was first relaxed again in that method, from 11.76 to 11.70 Å³ per atom.", "The LO–TO splitting is from Born charges and ε∞ found by perturbation theory with PBEsol."], "by_quantity": ["standard entropy: PBEsol, harmonic, at 298 K, on the crystal relaxed again in that", "heat capacity: PBEsol, harmonic, at constant volume, at 298 K, on the crystal relaxed again in that", "highest phonon at Γ without LO–TO splitting: PBEsol, harmonic, on the crystal relaxed again in that"], "in_general": "Force constants come from frozen waves, after relaxing the crystal again if the functional is another, and the LO–TO splitting from Born charges. Anharmonicity is left out, so a structure that heat keeps stable can have imaginary modes. Soft modes depend strongly on the cell, and therefore on the functional. Nine in ten simple crystals' entropies lie within 6% of measured ones (76 tests; CRC Handbook; Robie and Hemingway, 1995). The DFT code gives the forces and Born charges. Our own scripts find the force constants and frequencies at the calculated wavevectors. phonopy interpolates between them, and the scripts sum over its modes.", "caveats": ["Our PAW files hold the 4f electrons of Ho in the core, as those of a trivalent ion, so its 4f moments and levels are left out unless a method treats that shell by name."]}, "notes": ["Harmonic phonons with PBEsol, by frozen waves at 4 distinct wavevectors, interpolated by phonopy from a superlattice that is at least 11 Å across. The crystal was first relaxed again in that method, from 11.76 to 11.70 Å³ per atom. The LO–TO splitting is from Born charges and ε∞ found by perturbation theory with PBEsol.", "Dispersion: every mode's frequency in cm⁻¹ along three lines from Γ, in the reciprocal axes of the conventional cell, up to the wave that doubles the primitive cell. A point with * is interpolated. At ζ = 0 the modes have the field of a long wave along that line."], "structure": {"origin_choice": 2, "cell": {"a": 6.862, "c": 5.993}, "sites": [["Ho", "4a", 0, 0.75, 0.125], ["P", "4b", 0, 0.25, 0.375], ["O", "16h", 0, 0.0746, 0.2146]], "relaxed_in": "r²SCAN", "starting_structure": "a measured one from the Crystallography Open Database"}, "values": {"has_no_imaginary_phonon_by_PBEsol": true, "lowest_optical_phonon_at_Γ_(negative_if_imaginary)_by_PBEsol_in_cm⁻¹": 112, "highest_phonon_at_Γ_without_the_LO_shift_by_PBEsol_in_cm⁻¹": 1042, "lowest_phonon_among_the_waves_that_double_the_cell_(negative_if_imaginary)_by_PBEsol_in_cm⁻¹": 58, "most_imaginary_phonon_(negative_or_0_if_there_is_none)_by_PBEsol_in_cm⁻¹": 0, "top_of_the_phonon_spectrum_by_PBEsol_in_cm⁻¹": 1164, "mean_phonon_frequency_by_PBEsol_in_cm⁻¹": 468, "ratio_of_the_lowest_phonon_gap's_upper_edge_to_its_lower_(1_if_there_is_no_gap)_by_PBEsol": 1.02, "zero-point_energy_by_PBEsol_in_meV_per_atom": 87.0, "vibrational_entropy_at_298_K_by_PBEsol_in_J/(K·mol_of_atoms)": 16.8, "harmonic_heat_capacity_at_298_K_by_PBEsol_in_J/(K·mol_of_atoms)": 16.7}, "notes_on_the_results": {"notes": ["Structure in PBEsol: {\"group\": \"I4_1/amd\", \"origin\": 2, \"cell\": {\"a\": 6.857, \"c\": 5.975}, \"sites\": [[\"Ho\", \"4a\", 0, 0.75, 0.125], [\"P\", \"4b\", 0, 0.25, 0.375], [\"O\", \"16h\", 0, 0.0739, 0.2129]]} Neighbours: Ho has 8 O (4 at 2.28 and 4 at 2.35 Å) [distorted HoO₈ triangular dodecahedron]. P has 4 O at 1.55 Å. O has 1 P at 1.55 Å and 2 Ho at 2.28 and 2.35 Å. The shortest Ho–Ho distance is 3.74 Å.", "Stability: no mode is imaginary at the wavevectors that were calculated, and the interpolation finds none between them, though it can miss a weak instability to a uniform strain.", "At Γ the optical modes are at 112, 130 (×2), 141, 182 (×2), 198 (×2), 224, 268, 295 (×2), 303, 310, 331 (×2), 395, 469, 492 (×2), 540, 550 (×2), 607, 629, 961, 970 (×2), 974, 999 (×2), 1040 and 1042 cm⁻¹. That is without the field of a longitudinal wave, with which the highest is 1164 cm⁻¹. No mode elsewhere is higher.", "On the zone's boundary, where a wave doubles the cell, the lowest mode at each point is 58 cm⁻¹ at q = (0, 0, 1), 80 cm⁻¹ at q = (1/2, 0, 1/2) and 103 cm⁻¹ at q = (1/2, 1/2, 0). The softest has 75% of its kinetic energy on Ho and 17% on O, and moves the atoms mostly perpendicular to c. Ho moves furthest. Here q is in the reciprocal axes of the conventional cell.", "Branches, with each element's share of their kinetic energy: 12 from 0 to 262 cm⁻¹ (46% Ho, 45% O); 8 from 268 to 395 cm⁻¹ (83% O, 12% P); 6 from 469 to 555 cm⁻¹ (83% O, 16% P); 2 from 607 to 654 cm⁻¹ (73% O, 27% P); 8 from 954 to 1164 cm⁻¹ (69% O, 30% P). The widest gap between them spans 300 cm⁻¹. The lowest gap runs from 262 to 268 cm⁻¹, and the frequency of its upper edge is 1.02 times that of its lower edge.", "The mean frequency is 468 cm⁻¹. By element it is 146 for Ho, 637 for P and 506 for O. At 298 K the root-mean-square displacement along one axis, averaged over all directions, is 0.060 Å for Ho, 0.059 Å for P and 0.082 Å for O.", "The zero-point energy is 87.0 meV per atom, and the vibrational free energy, with it, is 64 meV per atom at 298 K, −12 at 600 K and −164 at 1000 K. At 298 K the entropy is 16.8 and the heat capacity at constant volume 16.7 J/(K·mol of atoms), which is 67% of 3R. These leave out anharmonicity and thermal expansion.", "Along (ζ, 0, 0), ζ = 0: 0 (×3), 112, 130 (×2), 141, 182 (×2), 198, 224, 262, 268, 295 (×2), 303, 310, 331, 348, 395, 469, 492, 508, 540, 550 (×2), 607, 629, 961, 970, 974, 999 (×2), 1040, 1042, 1096; ζ = 1/2*: 44, 88, 122, 134, 135, 137, 160, 188, 199, 200, 213, 230, 276, 283, 297, 304, 309, 319, 338, 373, 495, 495, 512, 528, 537, 554, 618, 631, 959, 966, 967, 996, 1006, 1037, 1058, 1090; ζ = 1: 58 (×2), 117 (×2), 146 (×2), 193 (×2), 205 (×2), 210 (×2), 282 (×2), 302 (×2), 314 (×2), 344 (×2), 490 (×2), 509 (×2), 555 (×2), 625 (×2), 962 (×2), 963 (×2), 1015 (×2), 1086 (×2).", "Along (ζ, ζ, 0), ζ = 0: as above; ζ = 1/4*: 67, 74, 88, 126, 126, 144, 145, 189, 192, 197, 218, 245, 271, 289, 297, 299, 319, 324, 337, 383, 486, 503, 517, 529, 536, 549, 615, 627, 958, 969, 974, 993, 1022, 1042, 1042, 1089; ζ = 1/2: 103 (×2), 122 (×2), 144 (×2), 178 (×2), 202 (×2), 215 (×2), 280 (×2), 306 (×2), 307 (×2), 355 (×2), 509 (×2), 518 (×2), 536 (×2), 623 (×2), 960 (×2), 984 (×2), 1043 (×2), 1061 (×2).", "Along (0, 0, ζ), ζ = 0: 0 (×3), 112, 130 (×2), 141, 182 (×2), 198 (×2), 224, 295 (×2), 303, 310, 331 (×2), 372, 395, 469, 492 (×2), 540, 550 (×2), 629, 641, 961, 970 (×2), 974, 999 (×2), 1042, 1164; ζ = 1/2*: 78 (×2), 115 (×2), 142, 161, 172, 174 (×2), 204 (×2), 233, 286, 296 (×2), 304, 320, 341 (×2), 378, 476, 495 (×2), 504, 540 (×2), 638, 653, 966, 966, 976 (×2), 995 (×2), 1029, 1154; ζ = 1: 58 (×2), 117 (×2), 146 (×2), 193 (×2), 205 (×2), 210 (×2), 282 (×2), 302 (×2), 314 (×2), 344 (×2), 490 (×2), 509 (×2), 555 (×2), 625 (×2), 962 (×2), 963 (×2), 1015 (×2), 1086 (×2)."]}, "run_times": {"this_calculation": ["PBEsol single point, 30 runs: from 6 s (12 atoms, 4×4×4 k-mesh) to 29 s (24 atoms, 32 k-points) on 4 vCPUs (Intel Xeon), summing to 8.9 min.", "PBEsol relaxation (12 atoms, 4×4×4 k-mesh, 7 steps): 24 s on 4 vCPUs (Intel Xeon).", "PBEsol single point with band energies, 2 runs (12 atoms, 4×4×4 k-mesh): 3 s (bands at 3 k-points) and 9 s (bands at 50 k-points) on 4 vCPUs (Intel Xeon).", "PBEsol DFPT permittivity and Born charges with their ground state (12 atoms, 4×4×4 k-mesh): 48 s on 4 vCPUs (Intel Xeon).", "phonopy, phonon spectrum and thermal properties from given force constants (12 atoms): 2 s on 4 vCPUs (AMD EPYC).", "phonopy, phonon dispersion from given force constants (12 atoms): 2 s on 4 vCPUs (AMD EPYC).", "Together these used 41 vCPU-minutes."]}}